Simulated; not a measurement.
{"material": "V on α-Ga₂O₃(11-20)", "family": "contacts to zinc oxide and gallium oxide", "design": {"semiconductor": "alpha-Ga2O3", "face": "(11-20)", "contact": "V"}, "name": "V on α-Ga₂O₃(11-20)", "semiconductor": "alpha-Ga2O3", "semiconductor_face": "(11-20)", "contact": "V", "contact_structure": "bcc", "contact_space_group": "Im-3m", "spin": "none, so any magnetic order is left out", "terminating_element": null, "segregated_element": null, "method": "Periodic cells of alternating semiconductor and contact, each with two interfaces and its own orientation of the contact, which takes the strain. The learned potential PET-MAD chose each cell's endings and arrangement. Our DFT code then relaxed all but the semiconductor's middle in r²SCAN (PAW, 480 eV). A barrier joins r²SCAN's Fermi level to the bulk's HSE06 band edges through the electrostatic potential in that middle, with spin–orbit coupling in the valence edge. It and the interface energy are means of the cell's two interfaces. The interface energy is against the bulk semiconductor and the strained contact, whose strain energy is the learned potential's, at the chemical potentials given, which are in the middle of any range that is left free, and against the pure element for any added atoms. That with no reservoir has each cell at the potentials that favour it least, of those that the two crystals allow. A relaxation has settled once its forces are under 0.12 eV/Å and the next step promises under 0.03 eV, or once they are under 0.35 eV/Å and two steps have gained under 0.03 eV.", "check_against_measurements": {"summary": "This method failed its comparison with measurements on such contacts. Against published electron barriers of 28 contacts on ZnO and β-Ga₂O₃, it was 0.57 eV off (root mean square), and 0.28 eV too low on average. The difference between two contacts was 0.75 eV off, which is worse than the 0.25 eV of predicting none, as it makes barriers vary with the metal far more than measured ones do. Compounds and interface energies are unchecked. That comparison came before the search was made to favour stoichiometric faces, and a rerun of most of its cases was still worse than predicting none. The calculated gaps of ZnO and β-Ga₂O₃ are only 2.50 and 4.19 eV, against a measured 3.35 (as quoted in Allen's thesis, University of Canterbury, 2008) and 4.88 (as quoted by Mock et al., Physical Review B 96, 245205, 2017), so hole barriers are probably too low. So these values are this method's, and aren't known to be a real contact's.", "properties": {}}, "notes": ["every interface is clean and at 0 K; the search lets the outer 3 to 4 Å of each crystal mix, which for a reactive metal can take up most or all of the contact, as that may be only 11 Å thick", "the search is short and can miss the lowest arrangement, and the barriers have no image lowering or band bending", "the k-mesh is shifted to leave out the zone's centre, so states at a band's very edge aren't sampled; a negative barrier means that the Fermi level lies in the band, and its size is rough", "VASP supplied the band edges' small steps from the k-mesh to the true extrema, and the spin–orbit shift", "in choosing the cells, any more or less O than a stoichiometric face has was priced at whichever end of the semiconductor's range of chemical potentials favours it least"], "caution": "Some of these results are doubtful; see the notes after them.", "electron_barrier_eV": -0.03, "hole_barrier_eV": 4.66, "hse06_band_gap_eV": 4.62, "interface_energy_J_per_m2": -4.31, "interface_energy_with_no_reservoir_J_per_m2": -1.1, "values_are": "means over the cells", "cells_without_a_result": 0, "barrier_standard_error_eV": 0.27, "barrier_standard_error_is": "from the 0.27 eV by which such a contact's cells usually scatter", "chemical_potentials_against_the_elements_eV": {"Ga": -2.59, "O": -1.72, "V": 0.0}, "cells": [{"contact_face": "(110)", "contact_strains_percent": [6.2, -3.5], "area_angstrom2": 38.7, "formula": "Ga32O57V40", "electron_barrier_eV": -0.03, "hole_barrier_eV": 4.66, "interface_energy_J_per_m2": -4.31, "rough_electron_barriers_at_the_semiconductors_upper_and_lower_faces_from_the_field_in_its_middle_eV": [0.1, -0.17], "k_mesh": [6, 4, 1], "largest_force_eV_per_angstrom": 0.117, "relaxation_settled": true, "thickest_mixed_layer_angstrom": 1.2, "contact_atoms": 40, "contact_atoms_over_3.6_angstrom_from_the_semiconductors": 14, "structure_from_the_learned_potential": {"lattice_angstrom": [[5.325, 0.0, 0.0], [0.659, 7.264, 0.0], [-1.352, -2.786, 35.322]], "species": ["V", "V", "V", "V", "V", "V", "O", "O", "V", "V", "V", "V", "V", "O", "O", "O", "O", "O", "O", "Ga", "Ga", "Ga", "Ga", "O", "O", "O", "O", "O", "O", "Ga", "Ga", "Ga", "Ga", "O", "O", "O", "O", "O", "O", "Ga", "Ga", "Ga", "Ga", "O", "O", "O", "O", "O", "O", "Ga", "Ga", "Ga", "Ga", "O", "O", "O", "O", "O", "O", "Ga", "Ga", "Ga", "Ga", "O", "O", "O", "O", "O", "O", "Ga", "Ga", "Ga", "Ga", "O", "O", "O", "O", "O", "O", "Ga", "Ga", "Ga", "Ga", "O", "O", "O", "O", "O", "O", "Ga", "Ga", "Ga", "Ga", "O", "O", "O", "O", "O", "V", "V", "V", "V", "V", "O", "O", "V", "V", "V", "V", "V", "V", "V", "V", "V", "V", "V", "V", "V", "V", "V", "V", "V", "V", "V", "V", "V", "V", "V", "V"], "cartesian_positions_angstrom": [[3.79, 4.199, -13.613], [1.162, 4.18, -13.605], [2.0, 6.571, -13.52], [4.663, 6.561, -13.505], [5.077, 1.701, -13.444], [2.44, 1.735, -13.374], [5.181, 3.49, -12.413], [2.46, 3.404, -12.305], [2.527, 5.218, -11.457], [5.309, 5.291, -11.406], [0.427, 0.372, -11.394], [3.158, 0.328, -11.301], [3.988, 2.538, -11.294], [3.907, 4.367, -10.3], [2.44, 6.738, -10.272], [0.213, 1.936, -10.202], [5.15, 6.79, -9.974], [2.959, 1.783, -9.786], [1.181, 4.494, -9.66], [1.48, 2.644, -8.93], [4.41, 1.132, -8.683], [1.74, 6.176, -8.646], [4.642, 4.592, -8.614], [0.871, 0.682, -7.99], [4.838, 2.899, -7.898], [3.206, 5.449, -7.738], [5.81, 5.468, -7.286], [2.132, 2.944, -7.122], [3.536, 0.703, -7.042], [1.625, 1.079, -6.273], [1.977, 4.657, -6.222], [4.327, 6.242, -6.212], [4.023, 2.574, -6.197], [3.868, 4.351, -5.497], [2.427, 6.551, -5.517], [5.502, 1.815, -5.272], [2.826, 1.823, -4.773], [1.195, 4.336, -4.532], [5.11, 6.557, -4.52], [1.357, 2.582, -3.738], [4.298, 1.05, -3.738], [4.627, 4.682, -3.738], [1.687, 6.214, -3.738], [0.873, 0.713, -2.982], [4.781, 2.919, -2.982], [3.157, 5.448, -2.76], [5.819, 5.448, -2.225], [3.536, 0.713, -2.003], [2.119, 2.919, -2.003], [4.349, 6.214, -1.246], [1.965, 4.682, -1.246], [1.635, 1.05, -1.246], [4.019, 2.582, -1.246], [3.865, 4.345, -0.489], [2.449, 6.551, -0.489], [5.49, 1.816, -0.267], [2.827, 1.816, 0.267], [1.203, 4.345, 0.489], [5.111, 6.551, 0.489], [1.357, 2.582, 1.246], [4.298, 1.05, 1.246], [4.627, 4.682, 1.246], [1.687, 6.214, 1.246], [0.873, 0.713, 2.003], [4.781, 2.919, 2.003], [3.157, 5.448, 2.225], [0.494, 5.448, 2.76], [3.536, 0.713, 2.982], [2.119, 2.919, 2.982], [4.349, 6.214, 3.738], [1.965, 4.682, 3.738], [1.635, 1.05, 3.738], [4.019, 2.582, 3.738], [3.865, 4.34, 4.548], [2.454, 6.553, 4.549], [5.487, 1.815, 4.74], [2.816, 1.812, 5.264], [1.237, 4.366, 5.51], [5.089, 6.517, 5.498], [4.292, 1.019, 6.16], [1.354, 2.603, 6.206], [1.721, 6.163, 6.27], [4.621, 4.722, 6.272], [0.82, 0.68, 6.98], [4.788, 2.94, 6.982], [3.208, 5.464, 7.449], [0.538, 5.444, 7.779], [3.474, 0.71, 7.905], [2.074, 2.903, 7.964], [3.924, 2.53, 8.569], [1.555, 1.008, 8.646], [2.018, 4.721, 8.853], [4.582, 6.355, 8.843], [5.214, 1.624, 9.75], [2.07, 6.636, 9.751], [3.682, 3.94, 9.842], [2.51, 1.593, 10.198], [0.98, 4.121, 10.27], [0.006, -0.009, 11.123], [0.94, 2.442, 11.193], [4.916, 4.856, 11.215], [2.714, -0.014, 11.282], [3.896, 2.45, 11.311], [3.254, 5.465, 12.165], [2.255, 3.044, 12.383], [1.804, 6.168, 13.285], [2.177, 1.346, 13.388], [0.651, 3.732, 13.402], [4.848, 1.321, 13.409], [4.557, 6.28, 13.469], [3.459, 3.964, 13.493], [4.143, 2.578, 15.53], [1.474, 2.583, 15.52], [5.252, 5.007, 15.498], [2.574, 5.044, 15.506], [0.366, 0.168, 15.473], [3.029, 0.169, 15.514], [3.353, 3.807, 17.603], [0.689, 3.803, 17.61], [4.471, 6.225, 17.618], [1.807, 6.219, 17.612], [4.927, 1.376, 17.603], [2.261, 1.374, 17.595], [2.591, 5.004, 19.738], [5.258, 5.006, 19.742], [3.055, 0.148, 19.699], [0.409, 0.146, 19.697], [4.13, 2.601, 19.673], [1.467, 2.606, 19.671]]}, "structure_relaxed_in_r2scan": {"lattice_angstrom": [[5.325, 0.0, 0.0], [0.659, 7.264, 0.0], [-1.349, -2.797, 35.231]], "species": ["V", "V", "V", "V", "V", "V", "O", "O", "V", "V", "V", "V", "V", "O", "O", "O", "O", "O", "O", "Ga", "Ga", "Ga", "Ga", "O", "O", "O", "O", "O", "O", "Ga", "Ga", "Ga", "Ga", "O", "O", "O", "O", "O", "O", "Ga", "Ga", "Ga", "Ga", "O", "O", "O", "O", "O", "O", "Ga", "Ga", "Ga", "Ga", "O", "O", "O", "O", "O", "O", "Ga", "Ga", "Ga", "Ga", "O", "O", "O", "O", "O", "O", "Ga", "Ga", "Ga", "Ga", "O", "O", "O", "O", "O", "O", "Ga", "Ga", "Ga", "Ga", "O", "O", "O", "O", "O", "O", "Ga", "Ga", "Ga", "Ga", "O", "O", "O", "O", "O", "V", "V", "V", "V", "V", "O", "O", "V", "V", "V", "V", "V", "V", "V", "V", "V", "V", "V", "V", "V", "V", "V", "V", "V", "V", "V", "V", "V", "V", "V", "V"], "cartesian_positions_angstrom": [[3.777, 4.22, -13.631], [1.154, 4.196, -13.599], [2.009, 6.608, -13.512], [4.666, 6.582, -13.518], [5.074, 1.722, -13.438], [2.45, 1.753, -13.377], [5.169, 3.505, -12.407], [2.474, 3.424, -12.292], [2.542, 5.234, -11.45], [5.268, 5.277, -11.416], [0.397, 0.364, -11.382], [3.134, 0.304, -11.304], [3.996, 2.52, -11.287], [3.906, 4.351, -10.288], [2.435, 6.729, -10.254], [0.215, 1.923, -10.171], [5.157, 6.768, -9.899], [2.966, 1.78, -9.768], [1.179, 4.47, -9.584], [1.493, 2.64, -8.937], [4.414, 1.127, -8.682], [1.723, 6.173, -8.648], [4.655, 4.597, -8.625], [0.871, 0.673, -7.958], [4.821, 2.906, -7.878], [3.199, 5.444, -7.711], [5.807, 5.466, -7.24], [2.125, 2.928, -7.077], [3.54, 0.709, -7.003], [1.624, 1.077, -6.275], [1.972, 4.658, -6.23], [4.327, 6.238, -6.215], [4.017, 2.574, -6.203], [3.858, 4.345, -5.462], [2.434, 6.558, -5.482], [5.5, 1.816, -5.242], [2.827, 1.824, -4.734], [1.199, 4.342, -4.508], [5.106, 6.551, -4.495], [1.357, 2.582, -3.738], [4.298, 1.05, -3.738], [4.627, 4.682, -3.738], [1.687, 6.214, -3.738], [0.873, 0.713, -2.982], [4.781, 2.919, -2.982], [3.157, 5.448, -2.76], [5.819, 5.448, -2.225], [3.536, 0.713, -2.003], [2.119, 2.919, -2.003], [4.349, 6.214, -1.246], [1.965, 4.682, -1.246], [1.635, 1.05, -1.246], [4.019, 2.582, -1.246], [3.865, 4.345, -0.489], [2.449, 6.551, -0.489], [5.49, 1.816, -0.267], [2.827, 1.816, 0.267], [1.203, 4.345, 0.489], [5.111, 6.551, 0.489], [1.357, 2.582, 1.246], [4.298, 1.05, 1.246], [4.627, 4.682, 1.246], [1.687, 6.214, 1.246], [0.873, 0.713, 2.003], [4.781, 2.919, 2.003], [3.157, 5.448, 2.225], [0.494, 5.448, 2.76], [3.536, 0.713, 2.982], [2.119, 2.919, 2.982], [4.349, 6.214, 3.738], [1.965, 4.682, 3.738], [1.635, 1.05, 3.738], [4.019, 2.582, 3.738], [3.865, 4.344, 4.522], [2.446, 6.547, 4.518], [5.485, 1.813, 4.709], [2.813, 1.813, 5.235], [1.224, 4.357, 5.476], [5.09, 6.522, 5.468], [4.292, 1.016, 6.163], [1.351, 2.606, 6.215], [1.729, 6.151, 6.274], [4.613, 4.729, 6.291], [0.829, 0.684, 6.949], [4.777, 2.93, 6.957], [3.186, 5.456, 7.387], [0.539, 5.444, 7.741], [3.484, 0.701, 7.877], [2.07, 2.897, 7.947], [3.914, 2.515, 8.574], [1.548, 1.001, 8.642], [2.045, 4.737, 8.87], [4.657, 6.385, 8.888], [5.232, 1.646, 9.74], [2.078, 6.631, 9.724], [3.679, 3.963, 9.788], [2.528, 1.598, 10.162], [0.986, 4.137, 10.257], [0.006, 0.021, 11.157], [0.952, 2.415, 11.21], [4.916, 4.776, 11.229], [2.734, 0.016, 11.286], [3.883, 2.447, 11.304], [3.279, 5.487, 12.172], [2.27, 3.072, 12.361], [1.842, 6.215, 13.353], [2.198, 1.375, 13.385], [0.643, 3.717, 13.377], [4.876, 1.337, 13.413], [4.613, 6.289, 13.464], [3.456, 3.969, 13.497], [4.164, 2.602, 15.531], [1.499, 2.596, 15.523], [5.266, 5.034, 15.506], [2.617, 5.05, 15.533], [0.373, 0.194, 15.474], [3.036, 0.194, 15.518], [3.365, 3.815, 17.576], [0.701, 3.833, 17.592], [4.489, 6.235, 17.572], [1.819, 6.235, 17.569], [4.934, 1.387, 17.546], [2.27, 1.378, 17.546], [2.591, 5.004, 19.67], [5.254, 5.015, 19.684], [3.064, 0.155, 19.57], [0.412, 0.168, 19.599], [4.163, 2.613, 19.595], [1.493, 2.614, 19.602]]}}], "notes_on_the_results": {"notes": ["in cell 1 one or more of the contact's atoms have at least four O neighbours, as in their oxide, which the mixed layer's thickness can miss; the barrier is that of this reacted interface", "in cell 1 the two interfaces together hold much more O than the semiconductor's formula gives, as the search could add and remove atoms; a real contact with less O to draw on could have another barrier", "at electron barriers under 0.27 eV the Fermi level is inside r²SCAN's own conduction band, whose electrons may hold the barrier up", "a negative interface energy may mean that the two crystals gain by reacting, or may come from where a free chemical potential was put in its range. The barrier is that of the arrangements found, and another search could give a different one", "the search could add or remove atoms at the chemical potentials given, as if from a reservoir, and the interface energy includes what that gained; had the two crystals been their only source, with pure elements left over, the same cells would give −1.10 J/m², or less if those elements reacted in turn"]}, "run_times": ["structure search with the learned potential PET-MAD, 2 runs (129 to 130 atoms): 559 to 726 s each on 16 vCPUs (AMD EPYC).", "r²SCAN relaxation in our DFT code (129 atoms): 209 s on 16 vCPUs (AMD EPYC).", "r²SCAN single point in our DFT code (129 atoms): 636 s on 16 vCPUs (Intel Xeon)."]}